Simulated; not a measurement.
{"material": "Pd₅B₂ on 4H-SiC(0001)", "family": "contacts to silicon carbide", "design": {"semiconductor": "4H-SiC", "face": "(0001)", "contact": "Pd5B2"}, "name": "Pd₅B₂ on 4H-SiC(0001)", "semiconductor": "4H-SiC", "semiconductor_face": "(0001)", "contact": "Pd5B2", "contact_structure": "relaxed from COD 1525620", "contact_space_group": "C2/c", "spin": "none, so any magnetic order is left out", "terminating_element": null, "segregated_element": null, "method": "Periodic cells of alternating semiconductor and contact, each with two interfaces and its own orientation of the contact, which takes the strain. The learned potential PET-MAD chose each cell's endings and arrangement. Our DFT code then relaxed all but the semiconductor's middle in r²SCAN (PAW, 480 eV). A barrier joins r²SCAN's Fermi level to the bulk's HSE06 band edges through the electrostatic potential in that middle, with spin–orbit coupling in the valence edge. It is the named face's, and the interface energy is the mean of that face's and the opposite one's. The interface energy is against the bulk semiconductor and the strained contact, whose strain energy is the learned potential's, at the chemical potentials given, which are in the middle of any range that is left free, and against the pure element for any added atoms. That with no reservoir has each cell at the potentials that favour it least, of those that the two crystals allow. A relaxation has settled once its forces are under 0.12 eV/Å and the next step promises under 0.03 eV, or once they are under 0.35 eV/Å and two steps have gained under 0.03 eV.", "check_against_measurements": {"summary": "This method failed its comparison with measurements on such contacts. Against 8 published barriers of cleanly laid or reacted contacts on bare 6H-SiC, it was 0.39 eV off (root mean square), and 0.18 eV too high on average. Seven more, on oxygen-covered 3C-SiC, were 0.71 eV too low. Over all 15, the difference between two contacts was 0.51 eV off, which is worse than the 0.41 eV of predicting none, and had the right sign in only 12 of 23 pairs that differ by 0.2 eV or more. Most compounds, and interface energies, are unchecked. The calculated gaps are 0.11 to 0.14 eV under the measured ones in Hara's thesis (Kyoto University). So these values are this method's, and aren't known to be a real contact's.", "properties": {}}, "notes": ["on this polar face the barrier is rough, as the potential's slope in the semiconductor's middle is followed in a straight line to the face", "every interface is clean and at 0 K; the search lets the outer 3 to 4 Å of each crystal mix, which for a reactive metal can take up most or all of the contact, as that may be only 11 Å thick", "the search is short and can miss the lowest arrangement, and the barriers have no image lowering or band bending", "the k-mesh is shifted to leave out the zone's centre, so states at a band's very edge aren't sampled; a negative barrier means that the Fermi level lies in the band, and its size is rough", "VASP supplied the band edges' small steps from the k-mesh to the true extrema, and the spin–orbit shift", "the search could add or remove outer atoms, so the element that meets the contact needn't be the one that usually ends this face"], "electron_barrier_eV": 1.48, "hole_barrier_eV": 1.66, "hse06_band_gap_eV": 3.14, "interface_energy_J_per_m2": 1.27, "interface_energy_with_no_reservoir_J_per_m2": 1.85, "values_are": "means over the cells", "cells_without_a_result": 0, "barrier_standard_error_eV": 0.19, "barrier_standard_error_is": "from the 0.27 eV by which such a contact's cells usually scatter", "chemical_potentials_against_the_elements_eV": {"Si": -0.36, "C": -0.36, "Pd": -0.19, "B": -0.47}, "cells": [{"contact_face": "(110)", "contact_strains_percent": [1.1, -2.9], "area_angstrom2": 73.7, "formula": "C72B16Pd52Si82", "electron_barrier_eV": 1.52, "hole_barrier_eV": 1.62, "interface_energy_J_per_m2": 1.19, "rough_electron_barrier_at_the_opposite_face_eV": 1.56, "k_mesh": [4, 4, 1], "largest_force_eV_per_angstrom": 0.098, "relaxation_settled": true, "thickest_mixed_layer_angstrom": 1.1, "contact_atoms": 68, "contact_atoms_over_3.6_angstrom_from_the_semiconductors": 39, "structure_from_the_learned_potential": {"lattice_angstrom": [[-1.538, 7.991, 0.0], [-9.227, 0.0, 0.0], [2.197, 1.47, 34.656]], "species": ["Pd", "Pd", "B", "B", "Pd", "Pd", "Pd", "B", "B", "Pd", "Pd", "Pd", "Pd", "Pd", "Pd", "Pd", "Pd", "Pd", "Pd", "Si", "Pd", "Si", "Si", "Si", "Si", "Si", "Si", "Si", "C", "C", "C", "C", "C", "C", "C", "C", "C", "Si", "Si", "Si", "Si", "Si", "Si", "Si", "Si", "Si", "C", "C", "C", "C", "C", "C", "C", "C", "C", "Si", "Si", "Si", "Si", "Si", "Si", "Si", "Si", "Si", "C", "C", "C", "C", "C", "C", "C", "C", "C", "Si", "Si", "Si", "Si", "Si", "Si", "Si", "Si", "Si", "C", "C", "C", "C", "C", "C", "C", "C", "C", "Si", "Si", "Si", "Si", "Si", "Si", "Si", "Si", "Si", "C", "C", "C", "C", "C", "C", "C", "C", "C", "Si", "Si", "Si", "Si", "Si", "Si", "Si", "Si", "Si", "C", "C", "C", "C", "C", "C", "C", "C", "C", "Si", "Si", "Si", "Si", "Si", "Si", "Si", "Si", "Si", "C", "C", "C", "C", "C", "C", "C", "C", "C", "Si", "Si", "Si", "Si", "Si", "Si", "Si", "Si", "Si", "C", "C", "C", "C", "C", "C", "C", "C", "C", "Si", "Si", "Si", "Si", "Si", "Si", "Si", "Si", "Si", "Pd", "Pd", "Pd", "Pd", "Si", "Pd", "Pd", "Pd", "Pd", "Si", "Pd", "Pd", "B", "B", "Pd", "Pd", "Pd", "Pd", "B", "Pd", "Pd", "B", "Pd", "Pd", "B", "B", "Pd", "Pd", "Pd", "Pd", "Pd", "Pd", "B", "B", "Pd", "Pd", "Pd", "Pd", "B", "B", "Pd", "Pd", "Pd", "Pd", "Pd", "Pd", "B", "B", "Pd", "Pd"], "cartesian_positions_angstrom": [[-8.772, 2.991, -13.843], [-5.124, 6.949, -13.732], [-5.036, 4.727, -13.676], [-8.84, 0.764, -13.752], [-8.984, 6.963, -13.478], [-3.636, 3.059, -13.331], [-1.464, 4.731, -13.04], [-3.188, 1.022, -12.92], [-8.604, 4.954, -12.838], [-5.31, 0.879, -12.783], [-2.593, 7.589, -12.729], [-6.042, 3.796, -12.074], [-8.026, 1.074, -11.699], [-1.922, 2.273, -11.27], [-7.46, 6.123, -11.24], [-3.595, 5.243, -11.25], [-8.876, 3.695, -11.11], [-4.784, 7.874, -11.081], [-10.245, 6.303, -10.963], [-1.696, 4.32, -9.911], [-6.017, 1.746, -9.859], [-2.883, 7.273, -9.839], [-9.36, 1.522, -9.805], [-8.835, 7.597, -9.735], [-4.79, 3.993, -9.726], [-7.203, 4.305, -9.706], [-3.557, 1.834, -9.661], [-6.424, 7.458, -9.601], [-1.565, 4.414, -7.979], [-3.07, 7.1, -7.936], [-9.24, 1.766, -7.909], [-9.192, 7.145, -7.894], [-7.653, 4.44, -7.87], [-4.622, 4.412, -7.857], [-3.107, 1.759, -7.834], [-6.159, 7.119, -7.802], [-6.151, 1.782, -7.722], [-1.52, 6.215, -7.343], [-9.227, 3.549, -7.326], [-4.604, 6.204, -7.297], [-1.55, 0.879, -7.265], [-3.08, 3.544, -7.244], [-7.691, 6.215, -7.233], [-7.692, 0.912, -7.219], [-6.143, 3.54, -7.178], [-4.635, 0.898, -7.147], [-1.531, 6.21, -5.409], [-1.541, 0.884, -5.365], [-3.069, 3.551, -5.352], [-7.694, 6.212, -5.345], [-7.704, 0.891, -5.329], [-9.23, 3.553, -5.397], [-4.606, 6.212, -5.38], [-4.611, 0.885, -5.287], [-6.151, 3.56, -5.305], [-9.235, 7.102, -4.73], [-9.236, 1.78, -4.73], [-1.532, 4.443, -4.741], [-6.146, 7.093, -4.718], [-6.16, 1.776, -4.704], [-7.698, 4.438, -4.722], [-3.07, 7.097, -4.744], [-3.069, 1.775, -4.713], [-4.607, 4.444, -4.719], [-9.227, 7.103, -2.836], [-9.227, 1.776, -2.836], [-1.538, 4.44, -2.836], [-6.152, 7.103, -2.836], [-6.152, 1.776, -2.836], [-7.69, 4.44, -2.836], [-3.076, 7.103, -2.836], [-3.076, 1.776, -2.836], [-4.614, 4.44, -2.836], [-6.152, 0.0, -2.205], [-7.69, 2.664, -2.205], [-9.227, 5.327, -2.205], [-3.076, 0.0, -2.205], [-4.614, 2.664, -2.205], [-6.152, 5.327, -2.205], [0.0, 0.0, -2.205], [-1.538, 2.664, -2.205], [-3.076, 5.327, -2.205], [-6.152, 0.0, -0.312], [-7.69, 2.664, -0.312], [-9.227, 5.327, -0.312], [-3.076, 0.0, -0.312], [-4.614, 2.664, -0.312], [-6.152, 5.327, -0.312], [0.0, 0.0, -0.312], [-1.538, 2.664, -0.312], [-3.076, 5.327, -0.312], [-9.227, 7.103, 0.312], [-9.227, 1.776, 0.312], [-1.538, 4.44, 0.312], [-6.152, 7.103, 0.312], [-6.152, 1.776, 0.312], [-7.69, 4.44, 0.312], [-3.076, 7.103, 0.312], [-3.076, 1.776, 0.312], [-4.614, 4.44, 0.312], [-9.227, 7.103, 2.199], [-9.227, 1.776, 2.199], [-1.538, 4.44, 2.199], [-6.152, 7.103, 2.199], [-6.152, 1.776, 2.199], [-7.69, 4.44, 2.199], [-3.076, 7.103, 2.199], [-3.076, 1.776, 2.199], [-4.614, 4.44, 2.199], [-1.538, 6.215, 2.83], [-1.538, 0.888, 2.83], [-3.076, 3.552, 2.83], [-7.69, 6.215, 2.83], [-7.69, 0.888, 2.83], [-9.227, 3.552, 2.83], [-4.614, 6.215, 2.83], [-4.614, 0.888, 2.83], [-6.152, 3.552, 2.83], [-1.536, 6.216, 4.727], [-1.536, 0.888, 4.727], [-3.073, 3.555, 4.727], [-7.692, 6.218, 4.725], [-7.689, 0.889, 4.731], [-9.227, 3.552, 4.725], [-4.613, 6.215, 4.729], [-4.614, 0.892, 4.725], [-6.152, 3.554, 4.73], [-9.228, 7.104, 5.354], [-9.228, 1.778, 5.35], [-1.534, 4.441, 5.352], [-6.155, 7.106, 5.342], [-6.151, 1.778, 5.352], [-7.693, 4.443, 5.347], [-3.073, 7.101, 5.347], [-3.074, 1.779, 5.344], [-4.611, 4.438, 5.353], [-3.071, 1.777, 7.233], [-6.16, 7.107, 7.228], [-7.698, 4.45, 7.236], [-9.231, 1.781, 7.246], [-3.07, 7.097, 7.241], [-1.528, 4.441, 7.246], [-4.608, 4.434, 7.25], [-6.151, 1.779, 7.25], [-9.232, 7.106, 7.255], [-4.615, 7.988, 7.841], [-6.157, 5.33, 7.851], [-7.693, 2.679, 7.859], [-0.005, 0.008, 7.865], [-1.542, 2.673, 7.876], [-4.604, 2.653, 7.874], [-7.694, 7.992, 7.872], [-3.06, 5.317, 7.878], [-9.23, 5.332, 7.896], [-4.622, 7.976, 9.72], [-6.158, 5.332, 9.736], [-7.694, 2.698, 9.754], [-1.552, 2.681, 9.784], [-3.047, 5.296, 9.783], [-0.031, 0.015, 9.773], [-4.594, 2.633, 9.801], [-6.163, 0.008, 9.795], [-9.229, 5.346, 9.825], [-4.614, 4.438, 10.34], [-6.169, 1.794, 10.389], [-3.11, 7.081, 10.38], [-6.151, 7.1, 10.391], [-3.05, 1.728, 10.42], [-9.227, 1.831, 10.41], [-9.243, 7.127, 10.41], [-7.675, 4.462, 10.467], [-1.507, 4.44, 10.559], [-8.993, 0.133, 12.157], [-5.167, 4.41, 12.544], [-6.891, 2.105, 12.556], [-0.599, 2.924, 12.552], [-3.639, 6.48, 12.679], [-6.098, 7.112, 12.758], [-2.59, 1.007, 12.731], [-7.939, 4.836, 12.824], [-1.564, 5.43, 13.138], [-4.851, 1.532, 13.391], [-3.286, 3.26, 14.184], [-8.707, 7.286, 14.049], [-1.26, 1.898, 14.315], [-6.595, 5.653, 14.282], [-8.406, 1.704, 14.731], [-4.538, 5.778, 14.785], [-2.529, 7.654, 14.673], [-6.218, 3.566, 14.948], [-10.021, 6.094, 15.165], [-6.189, 7.869, 15.418], [-0.735, 3.816, 15.375], [-4.599, 2.077, 15.517], [-2.456, 1.497, 16.081], [-7.835, 5.517, 15.964], [-7.914, 3.214, 16.208], [-3.969, 7.263, 16.264], [-6.349, 1.532, 16.67], [-2.448, 5.57, 16.495], [-9.636, 7.392, 16.86], [-4.191, 3.438, 17.044], [-9.236, 1.956, 17.367], [-5.359, 5.984, 17.378], [-2.074, 3.487, 17.248], [-7.517, 7.454, 17.185], [-3.164, 7.704, 18.166], [-6.991, 3.764, 18.101], [-9.676, 4.63, 18.059], [-4.284, 0.556, 18.202], [-9.284, 0.856, 19.161], [-5.278, 4.743, 19.067], [-2.122, 2.367, 19.094], [-7.57, 6.402, 18.992], [-3.193, 4.915, 19.226], [-7.175, 0.959, 19.226], [-4.913, 2.718, 19.722], [-10.388, 6.785, 19.743], [-3.466, 1.006, 20.15], [-8.992, 5.047, 19.965], [-8.816, 2.927, 20.198], [-4.927, 6.661, 20.338]]}, "structure_relaxed_in_r2scan": {"lattice_angstrom": [[-1.538, 7.991, 0.0], [-9.227, 0.0, 0.0], [2.171, 1.438, 34.644]], "species": ["Pd", "Pd", "B", "B", "Pd", "Pd", "Pd", "B", "B", "Pd", "Pd", "Pd", "Pd", "Pd", "Pd", "Pd", "Pd", "Pd", "Pd", "Si", "Pd", "Si", "Si", "Si", "Si", "Si", "Si", "Si", "C", "C", "C", "C", "C", "C", "C", "C", "C", "Si", "Si", "Si", "Si", "Si", "Si", "Si", "Si", "Si", "C", "C", "C", "C", "C", "C", "C", "C", "C", "Si", "Si", "Si", "Si", "Si", "Si", "Si", "Si", "Si", "C", "C", "C", "C", "C", "C", "C", "C", "C", "Si", "Si", "Si", "Si", "Si", "Si", "Si", "Si", "Si", "C", "C", "C", "C", "C", "C", "C", "C", "C", "Si", "Si", "Si", "Si", "Si", "Si", "Si", "Si", "Si", "C", "C", "C", "C", "C", "C", "C", "C", "C", "Si", "Si", "Si", "Si", "Si", "Si", "Si", "Si", "Si", "C", "C", "C", "C", "C", "C", "C", "C", "C", "Si", "Si", "Si", "Si", "Si", "Si", "Si", "Si", "Si", "C", "C", "C", "C", "C", "C", "C", "C", "C", "Si", "Si", "Si", "Si", "Si", "Si", "Si", "Si", "Si", "C", "C", "C", "C", "C", "C", "C", "C", "C", "Si", "Si", "Si", "Si", "Si", "Si", "Si", "Si", "Si", "Pd", "Pd", "Pd", "Pd", "Si", "Pd", "Pd", "Pd", "Pd", "Si", "Pd", "Pd", "B", "B", "Pd", "Pd", "Pd", "Pd", "B", "Pd", "Pd", "B", "Pd", "Pd", "B", "B", "Pd", "Pd", "Pd", "Pd", "Pd", "Pd", "B", "B", "Pd", "Pd", "Pd", "Pd", "B", "B", "Pd", "Pd", "Pd", "Pd", "Pd", "Pd", "B", "B", "Pd", "Pd"], "cartesian_positions_angstrom": [[-8.76, 3.007, -13.844], [-5.107, 7.002, -13.778], [-5.023, 4.763, -13.654], [-8.837, 0.788, -13.761], [-9.002, 6.942, -13.523], [-3.679, 3.069, -13.319], [-1.467, 4.687, -12.992], [-3.252, 1.033, -12.961], [-8.592, 4.951, -12.844], [-5.345, 0.821, -12.717], [-2.56, 7.519, -12.797], [-6.018, 3.871, -11.984], [-8.036, 1.049, -11.712], [-1.905, 2.259, -11.305], [-7.538, 6.159, -11.214], [-3.595, 5.287, -11.237], [-8.887, 3.683, -11.097], [-4.764, 7.892, -11.122], [-10.279, 6.29, -10.937], [-1.742, 4.289, -9.895], [-5.99, 1.701, -9.868], [-2.905, 7.298, -9.832], [-9.35, 1.567, -9.798], [-8.866, 7.618, -9.723], [-4.748, 3.968, -9.734], [-7.223, 4.347, -9.704], [-3.533, 1.834, -9.664], [-6.382, 7.423, -9.62], [-1.566, 4.413, -7.979], [-3.063, 7.106, -7.939], [-9.236, 1.766, -7.907], [-9.185, 7.145, -7.89], [-7.643, 4.448, -7.871], [-4.629, 4.407, -7.858], [-3.106, 1.758, -7.832], [-6.152, 7.126, -7.81], [-6.149, 1.777, -7.728], [-1.52, 6.213, -7.341], [-9.226, 3.553, -7.329], [-4.601, 6.201, -7.303], [-1.548, 0.881, -7.262], [-3.082, 3.542, -7.237], [-7.68, 6.223, -7.229], [-7.69, 0.908, -7.212], [-6.143, 3.539, -7.177], [-4.63, 0.897, -7.149], [-1.531, 6.209, -5.405], [-1.54, 0.884, -5.362], [-3.07, 3.55, -5.346], [-7.692, 6.214, -5.341], [-7.704, 0.889, -5.326], [-9.23, 3.554, -5.395], [-4.606, 6.212, -5.381], [-4.61, 0.885, -5.287], [-6.15, 3.556, -5.304], [-9.235, 7.1, -4.73], [-9.236, 1.78, -4.731], [-1.532, 4.442, -4.742], [-6.143, 7.094, -4.72], [-6.158, 1.775, -4.706], [-7.697, 4.439, -4.724], [-3.07, 7.096, -4.746], [-3.07, 1.774, -4.714], [-4.607, 4.445, -4.722], [-9.227, 7.103, -2.836], [-9.227, 1.776, -2.836], [-1.538, 4.44, -2.836], [-6.152, 7.103, -2.836], [-6.152, 1.776, -2.836], [-7.69, 4.44, -2.836], [-3.076, 7.103, -2.836], [-3.076, 1.776, -2.836], [-4.614, 4.44, -2.836], [-6.152, 0.0, -2.205], [-7.69, 2.664, -2.205], [-9.227, 5.327, -2.205], [-3.076, 0.0, -2.205], [-4.614, 2.664, -2.205], [-6.152, 5.327, -2.205], [0.0, 0.0, -2.205], [-1.538, 2.664, -2.205], [-3.076, 5.327, -2.205], [-6.152, 0.0, -0.312], [-7.69, 2.664, -0.312], [-9.227, 5.327, -0.312], [-3.076, 0.0, -0.312], [-4.614, 2.664, -0.312], [-6.152, 5.327, -0.312], [0.0, 0.0, -0.312], [-1.538, 2.664, -0.312], [-3.076, 5.327, -0.312], [-9.227, 7.103, 0.312], [-9.227, 1.776, 0.312], [-1.538, 4.44, 0.312], [-6.152, 7.103, 0.312], [-6.152, 1.776, 0.312], [-7.69, 4.44, 0.312], [-3.076, 7.103, 0.312], [-3.076, 1.776, 0.312], [-4.614, 4.44, 0.312], [-9.227, 7.103, 2.199], [-9.227, 1.776, 2.199], [-1.538, 4.44, 2.199], [-6.152, 7.103, 2.199], [-6.152, 1.776, 2.199], [-7.69, 4.44, 2.199], [-3.076, 7.103, 2.199], [-3.076, 1.776, 2.199], [-4.614, 4.44, 2.199], [-1.538, 6.215, 2.83], [-1.538, 0.888, 2.83], [-3.076, 3.552, 2.83], [-7.69, 6.215, 2.83], [-7.69, 0.888, 2.83], [-9.227, 3.552, 2.83], [-4.614, 6.215, 2.83], [-4.614, 0.888, 2.83], [-6.152, 3.552, 2.83], [-1.533, 6.214, 4.723], [-1.536, 0.884, 4.724], [-3.07, 3.552, 4.724], [-7.691, 6.216, 4.723], [-7.688, 0.887, 4.728], [-9.226, 3.548, 4.722], [-4.612, 6.212, 4.728], [-4.612, 0.887, 4.722], [-6.15, 3.55, 4.727], [-9.226, 7.104, 5.356], [-9.227, 1.774, 5.351], [-1.53, 4.439, 5.349], [-6.153, 7.102, 5.346], [-6.148, 1.774, 5.353], [-7.691, 4.44, 5.346], [-3.069, 7.098, 5.348], [-3.073, 1.776, 5.346], [-4.61, 4.434, 5.355], [-3.069, 1.773, 7.228], [-6.156, 7.1, 7.23], [-7.693, 4.443, 7.227], [-9.227, 1.775, 7.243], [-3.064, 7.091, 7.238], [-1.521, 4.437, 7.235], [-4.606, 4.429, 7.249], [-6.147, 1.773, 7.246], [-9.229, 7.108, 7.254], [-4.609, 7.983, 7.842], [-6.157, 5.321, 7.857], [-7.688, 2.674, 7.861], [-0.002, 0.007, 7.877], [-1.54, 2.669, 7.875], [-4.6, 2.645, 7.881], [-7.689, 7.991, 7.883], [-3.052, 5.308, 7.873], [-9.222, 5.33, 7.893], [-4.616, 7.967, 9.709], [-6.159, 5.324, 9.745], [-7.694, 2.692, 9.737], [-1.552, 2.674, 9.767], [-3.034, 5.284, 9.765], [-0.033, 0.01, 9.802], [-4.589, 2.626, 9.805], [-6.159, 0.009, 9.802], [-9.219, 5.341, 9.802], [-4.599, 4.434, 10.328], [-6.176, 1.798, 10.415], [-3.116, 7.057, 10.366], [-6.146, 7.101, 10.398], [-3.035, 1.719, 10.423], [-9.227, 1.843, 10.421], [-9.235, 7.11, 10.405], [-7.684, 4.446, 10.48], [-1.489, 4.43, 10.552], [-8.903, 0.149, 12.196], [-5.165, 4.421, 12.525], [-6.876, 2.161, 12.593], [-0.549, 2.94, 12.565], [-3.609, 6.441, 12.645], [-6.026, 7.094, 12.755], [-2.539, 1.014, 12.72], [-7.913, 4.851, 12.843], [-1.518, 5.436, 13.139], [-4.831, 1.467, 13.273], [-3.339, 3.26, 14.138], [-8.667, 7.263, 14.073], [-1.284, 1.95, 14.3], [-6.714, 5.828, 14.36], [-8.446, 1.7, 14.729], [-4.558, 5.792, 14.774], [-2.521, 7.636, 14.656], [-6.284, 3.639, 14.948], [-10.033, 6.106, 15.188], [-6.212, 7.87, 15.434], [-0.774, 3.809, 15.41], [-4.642, 2.116, 15.425], [-2.478, 1.507, 16.044], [-7.899, 5.541, 16.045], [-7.956, 3.234, 16.202], [-4.007, 7.278, 16.234], [-6.363, 1.556, 16.612], [-2.478, 5.572, 16.482], [-9.677, 7.406, 16.92], [-4.209, 3.414, 17.03], [-9.268, 1.973, 17.387], [-5.367, 5.974, 17.382], [-2.082, 3.47, 17.242], [-7.554, 7.495, 17.24], [-3.173, 7.711, 18.145], [-7.011, 3.74, 18.103], [-9.708, 4.644, 18.089], [-4.287, 0.574, 18.192], [-9.254, 0.802, 19.108], [-5.29, 4.727, 19.048], [-2.164, 2.422, 19.115], [-7.563, 6.417, 19.026], [-3.204, 4.953, 19.182], [-7.162, 0.978, 19.162], [-4.912, 2.716, 19.74], [-10.375, 6.777, 19.781], [-3.456, 0.973, 20.158], [-8.949, 5.028, 19.972], [-8.828, 2.916, 20.229], [-4.914, 6.639, 20.366]]}}, {"contact_face": "(110)", "contact_strains_percent": [3.8, -5.4], "area_angstrom2": 73.7, "formula": "C81B20Pd57Si91", "electron_barrier_eV": 1.44, "hole_barrier_eV": 1.69, "interface_energy_J_per_m2": 1.35, "rough_electron_barrier_at_the_opposite_face_eV": 1.19, "k_mesh": [6, 2, 1], "largest_force_eV_per_angstrom": 0.085, "relaxation_settled": true, "thickest_mixed_layer_angstrom": 0.7, "contact_atoms": 77, "contact_atoms_over_3.6_angstrom_from_the_semiconductors": 50, "structure_from_the_learned_potential": {"lattice_angstrom": [[0.0, 5.327, 0.0], [-13.841, -2.664, 0.0], [3.849, 1.786, 38.386]], "species": ["Pd", "Pd", "Pd", "Pd", "Pd", "B", "Pd", "B", "Pd", "B", "B", "Pd", "Pd", "Pd", "Pd", "Pd", "Pd", "Pd", "Pd", "Pd", "Si", "Si", "Si", "Si", "Si", "Si", "Si", "Si", "Si", "C", "C", "C", "C", "C", "C", "C", "C", "C", "Si", "Si", "Si", "Si", "Si", "Si", "Si", "Si", "Si", "C", "C", "C", "C", "C", "C", "C", "C", "C", "Si", "Si", "Si", "Si", "Si", "Si", "Si", "Si", "Si", "C", "C", "C", "C", "C", "C", "C", "C", "C", "Si", "Si", "Si", "Si", "Si", "Si", "Si", "Si", "Si", "C", "C", "C", "C", "C", "C", "C", "C", "C", "Si", "Si", "Si", "Si", "Si", "Si", "Si", "Si", "Si", "C", "C", "C", "C", "C", "C", "C", "C", "C", "Si", "Si", "Si", "Si", "Si", "Si", "Si", "Si", "Si", "C", "C", "C", "C", "C", "C", "C", "C", "C", "Si", "Si", "Si", "Si", "Si", "Si", "Si", "Si", "Si", "C", "C", "C", "C", "C", "C", "C", "C", "C", "Si", "Si", "Si", "Si", "Si", "Si", "Si", "Si", "Si", "C", "C", "C", "C", "C", "C", "C", "C", "C", "Si", "Si", "Si", "Si", "Si", "Si", "Si", "Si", "Si", "C", "C", "C", "C", "C", "C", "C", "C", "C", "Si", "Si", "Si", "Si", "Si", "Si", "Si", "Si", "Si", "Pd", "Pd", "Pd", "Pd", "Si", "Pd", "Pd", "Pd", "Pd", "Pd", "B", "Pd", "Pd", "B", "B", "Pd", "Pd", "B", "Pd", "B", "Pd", "B", "Pd", "Pd", "Pd", "Pd", "Pd", "Pd", "B", "B", "Pd", "Pd", "Pd", "Pd", "B", "B", "Pd", "Pd", "Pd", "Pd", "Pd", "Pd", "B", "B", "Pd", "Pd", "Pd", "Pd", "B", "B", "Pd", "Pd", "Pd", "Pd", "Pd", "Pd", "B", "B"], "cartesian_positions_angstrom": [[-6.011, 3.676, -16.354], [-10.458, -1.571, -16.37], [-13.434, 2.218, -16.356], [-3.528, -0.23, -16.299], [-1.659, 3.126, -15.829], [-3.085, 1.667, -15.594], [-12.912, -0.43, -15.75], [-7.793, -0.985, -15.396], [-8.192, 2.152, -15.69], [-9.24, 0.12, -15.502], [-11.633, 2.241, -15.486], [-10.972, 0.737, -14.0], [-1.864, 0.752, -13.922], [-4.588, 1.237, -13.946], [-11.983, -2.021, -13.703], [-6.483, 3.345, -13.699], [-9.26, -1.411, -13.727], [-7.385, 0.605, -13.704], [-0.007, 3.899, -13.708], [-2.903, 3.427, -13.625], [-12.547, -0.146, -12.313], [-3.395, -0.089, -12.285], [-7.983, 2.449, -12.228], [-1.259, 2.489, -12.281], [-0.032, 0.361, -12.261], [-5.82, -0.175, -12.229], [-10.443, 2.445, -12.219], [-4.683, 2.92, -12.249], [-9.249, 0.338, -12.205], [-12.303, 0.002, -10.424], [-3.084, 0.008, -10.414], [-7.704, 2.647, -10.373], [-1.532, 2.663, -10.409], [-13.843, -2.644, -10.4], [-10.756, 2.648, -10.374], [-6.146, -0.013, -10.374], [-4.622, 2.661, -10.389], [-9.23, -0.003, -10.36], [-1.538, 4.446, -9.804], [-12.309, 1.775, -9.791], [-10.773, -0.894, -9.78], [-3.073, 1.778, -9.788], [-7.689, -0.899, -9.769], [-6.157, 1.765, -9.767], [-4.611, -0.889, -9.733], [-13.838, -0.879, -9.745], [-9.231, 1.768, -9.699], [-12.308, 1.773, -7.897], [-1.54, 4.44, -7.906], [-10.771, -0.892, -7.889], [-3.075, 1.776, -7.897], [-6.152, 1.772, -7.881], [-7.689, -0.893, -7.88], [-4.609, 4.436, -7.862], [-13.84, -0.885, -7.87], [-9.229, 1.771, -7.838], [-1.54, 0.885, -7.249], [-13.845, 0.892, -7.247], [-10.776, 0.882, -7.237], [-12.304, -1.781, -7.244], [-4.61, 0.889, -7.241], [-3.069, 3.549, -7.244], [-9.23, -1.773, -7.232], [-6.152, 3.547, -7.236], [-7.686, 0.881, -7.229], [-1.538, 0.885, -5.357], [-12.303, -1.778, -5.354], [-13.842, 0.889, -5.356], [-9.229, -1.774, -5.346], [-10.77, 0.886, -5.349], [-6.151, 3.55, -5.348], [-7.687, 0.885, -5.344], [-3.072, 3.549, -5.354], [-4.611, 0.889, -5.352], [-13.842, -0.889, -4.726], [-10.768, -0.889, -4.72], [-12.305, 1.776, -4.721], [-7.689, -0.89, -4.718], [-9.229, 1.774, -4.722], [-4.611, 4.439, -4.724], [-6.15, 1.774, -4.72], [-1.537, 4.439, -4.723], [-3.073, 1.774, -4.723], [-13.841, -0.888, -2.836], [-10.765, -0.888, -2.836], [-12.303, 1.776, -2.836], [-7.69, -0.888, -2.836], [-9.227, 1.776, -2.836], [-4.614, 4.44, -2.836], [-6.152, 1.776, -2.836], [-1.538, 4.44, -2.836], [-3.076, 1.776, -2.836], [-12.303, 0.0, -2.205], [-9.227, 0.0, -2.205], [-10.765, 2.664, -2.205], [-6.152, 0.0, -2.205], [-7.69, 2.664, -2.205], [-3.076, 0.0, -2.205], [-4.614, 2.664, -2.205], [0.0, 0.0, -2.205], [-1.538, 2.664, -2.205], [-12.303, 0.0, -0.312], [-9.227, 0.0, -0.312], [-10.765, 2.664, -0.312], [-6.152, 0.0, -0.312], [-7.69, 2.664, -0.312], [-3.076, 0.0, -0.312], [-4.614, 2.664, -0.312], [0.0, 0.0, -0.312], [-1.538, 2.664, -0.312], [-13.841, -0.888, 0.312], [-10.765, -0.888, 0.312], [-12.303, 1.776, 0.312], [-7.69, -0.888, 0.312], [-9.227, 1.776, 0.312], [-4.614, 4.44, 0.312], [-6.152, 1.776, 0.312], [-1.538, 4.44, 0.312], [-3.076, 1.776, 0.312], [-13.841, -0.888, 2.199], [-10.765, -0.888, 2.199], [-12.303, 1.776, 2.199], [-7.69, -0.888, 2.199], [-9.227, 1.776, 2.199], [-4.614, 4.44, 2.199], [-6.152, 1.776, 2.199], [-1.538, 4.44, 2.199], [-3.076, 1.776, 2.199], [-1.538, 0.888, 2.83], [-12.303, -1.776, 2.83], [-13.841, 0.888, 2.83], [-9.227, -1.776, 2.83], [-10.765, 0.888, 2.83], [-6.152, 3.552, 2.83], [-7.69, 0.888, 2.83], [-3.076, 3.552, 2.83], [-4.614, 0.888, 2.83], [-1.537, 0.887, 4.728], [-12.302, -1.771, 4.728], [-13.842, 0.888, 4.724], [-9.225, -1.776, 4.732], [-10.762, 0.892, 4.729], [-6.153, 3.552, 4.726], [-7.689, 0.886, 4.731], [-3.075, 3.554, 4.726], [-4.612, 0.892, 4.728], [-13.845, -0.886, 5.349], [-10.762, -0.883, 5.345], [-12.306, 1.779, 5.338], [-7.687, -0.891, 5.353], [-9.223, 1.775, 5.355], [-4.616, 4.443, 5.344], [-6.153, 1.776, 5.348], [-1.537, 4.437, 5.348], [-3.071, 1.78, 5.351], [-12.309, 1.781, 7.226], [-4.622, 4.444, 7.232], [-1.535, 4.434, 7.24], [-10.757, -0.879, 7.241], [-3.069, 1.781, 7.247], [-6.158, 1.774, 7.241], [-0.004, 1.779, 7.245], [-7.683, -0.895, 7.253], [-9.223, 1.777, 7.264], [-10.78, 2.671, 7.841], [-3.075, -0.006, 7.848], [-4.621, 2.665, 7.852], [-12.306, 0.008, 7.851], [-0.007, 5.328, 7.866], [-9.208, -0.01, 7.878], [-6.155, 0.005, 7.875], [-1.533, 2.669, 7.898], [-7.674, 2.667, 7.892], [-10.807, 2.696, 9.719], [-3.079, -0.01, 9.732], [-4.628, 2.666, 9.734], [-12.311, 0.013, 9.739], [-0.023, -0.0, 9.769], [-9.186, -0.009, 9.817], [-6.161, 0.008, 9.782], [-1.527, 2.671, 9.846], [-7.674, 2.663, 9.835], [-9.24, 1.786, 10.278], [-3.094, 1.768, 10.35], [-4.607, 4.433, 10.366], [-12.365, 1.755, 10.423], [-10.778, -0.833, 10.399], [-13.81, -0.895, 10.43], [-1.557, 4.466, 10.467], [-6.118, 1.772, 10.495], [-7.652, -0.908, 10.56], [-10.66, 2.504, 11.976], [-5.915, -0.353, 12.43], [-3.569, 1.311, 12.535], [-13.157, -1.57, 12.602], [-3.755, 3.605, 12.74], [-10.495, -0.104, 12.682], [-1.681, 4.831, 12.857], [-5.995, 2.351, 12.889], [-12.954, 1.11, 12.943], [-8.414, 3.507, 13.195], [-9.704, 1.825, 13.662], [-1.426, 2.2, 13.982], [-7.991, 0.79, 14.118], [-12.117, -0.461, 14.119], [-5.777, 0.789, 14.361], [-3.986, -0.335, 14.625], [-10.926, 3.216, 14.666], [-0.565, 4.034, 14.521], [-3.921, 2.326, 15.163], [-8.723, -0.833, 15.235], [-10.478, 0.58, 15.289], [-2.319, 0.836, 15.327], [-6.493, -1.181, 15.23], [-13.516, -2.254, 15.325], [-6.237, 1.546, 16.288], [-13.098, 0.409, 15.855], [-8.784, 2.662, 16.235], [-1.865, 4.148, 16.183], [-11.872, 2.107, 16.455], [-5.018, 3.426, 16.603], [-11.133, -1.36, 17.249], [-4.187, -0.006, 17.279], [-8.48, -0.012, 17.222], [-1.533, 1.483, 17.142], [-7.824, 1.885, 17.965], [-1.136, 3.356, 18.123], [-10.759, 1.304, 18.063], [-3.777, 2.679, 18.142], [-13.496, 2.276, 18.07], [-6.538, 3.661, 18.094], [-13.178, -0.331, 18.735], [-6.215, 1.115, 19.129], [-10.407, -0.616, 19.081], [-3.936, 0.857, 19.148], [-8.854, 3.153, 19.409], [-2.124, 4.898, 19.283], [-8.714, 0.484, 19.941], [-1.714, 2.226, 19.993], [-6.908, -0.752, 20.03], [-0.017, 0.781, 20.049], [-4.702, -0.884, 20.065], [-11.596, -2.212, 19.971], [-4.148, 1.807, 21.058], [-11.335, 0.376, 20.721], [-6.838, 2.89, 21.485], [-0.023, 4.176, 20.965], [-10.005, 2.06, 20.958], [-2.888, 3.71, 21.063]]}, "structure_relaxed_in_r2scan": {"lattice_angstrom": [[0.0, 5.327, 0.0], [-13.841, -2.664, 0.0], [3.96, 1.79, 38.377]], "species": ["Pd", "Pd", "Pd", "Pd", "Pd", "B", "Pd", "B", "Pd", "B", "B", "Pd", "Pd", "Pd", "Pd", "Pd", "Pd", "Pd", "Pd", "Pd", "Si", "Si", "Si", "Si", "Si", "Si", "Si", "Si", "Si", "C", "C", "C", "C", "C", "C", "C", "C", "C", "Si", "Si", "Si", "Si", "Si", "Si", "Si", "Si", "Si", "C", "C", "C", "C", "C", "C", "C", "C", "C", "Si", "Si", "Si", "Si", "Si", "Si", "Si", "Si", "Si", "C", "C", "C", "C", "C", "C", "C", "C", "C", "Si", "Si", "Si", "Si", "Si", "Si", "Si", "Si", "Si", "C", "C", "C", "C", "C", "C", "C", "C", "C", "Si", "Si", "Si", "Si", "Si", "Si", "Si", "Si", "Si", "C", "C", "C", "C", "C", "C", "C", "C", "C", "Si", "Si", "Si", "Si", "Si", "Si", "Si", "Si", "Si", "C", "C", "C", "C", "C", "C", "C", "C", "C", "Si", "Si", "Si", "Si", "Si", "Si", "Si", "Si", "Si", "C", "C", "C", "C", "C", "C", "C", "C", "C", "Si", "Si", "Si", "Si", "Si", "Si", "Si", "Si", "Si", "C", "C", "C", "C", "C", "C", "C", "C", "C", "Si", "Si", "Si", "Si", "Si", "Si", "Si", "Si", "Si", "C", "C", "C", "C", "C", "C", "C", "C", "C", "Si", "Si", "Si", "Si", "Si", "Si", "Si", "Si", "Si", "Pd", "Pd", "Pd", "Pd", "Si", "Pd", "Pd", "Pd", "Pd", "Pd", "B", "Pd", "Pd", "B", "B", "Pd", "Pd", "B", "Pd", "B", "Pd", "B", "Pd", "Pd", "Pd", "Pd", "Pd", "Pd", "B", "B", "Pd", "Pd", "Pd", "Pd", "B", "B", "Pd", "Pd", "Pd", "Pd", "Pd", "Pd", "B", "B", "Pd", "Pd", "Pd", "Pd", "B", "B", "Pd", "Pd", "Pd", "Pd", "Pd", "Pd", "B", "B"], "cartesian_positions_angstrom": [[-6.072, 3.752, -16.347], [-10.466, -1.553, -16.355], [-13.495, 2.214, -16.395], [-3.542, -0.281, -16.295], [-1.648, 3.063, -15.806], [-3.058, 1.599, -15.581], [-12.877, -0.43, -15.81], [-7.887, -0.934, -15.455], [-8.205, 2.156, -15.667], [-9.3, 0.174, -15.469], [-11.701, 2.248, -15.493], [-10.967, 0.759, -14.02], [-1.835, 0.764, -13.896], [-4.561, 1.215, -13.927], [-11.986, -1.988, -13.706], [-6.478, 3.314, -13.696], [-9.25, -1.41, -13.701], [-7.347, 0.596, -13.725], [0.019, 3.906, -13.725], [-2.872, 3.43, -13.613], [-12.562, -0.144, -12.291], [-3.388, -0.104, -12.273], [-7.99, 2.439, -12.219], [-1.237, 2.504, -12.269], [-0.013, 0.37, -12.259], [-5.822, -0.188, -12.23], [-10.442, 2.446, -12.229], [-4.666, 2.945, -12.247], [-9.225, 0.354, -12.198], [-12.299, 0.001, -10.41], [-3.082, 0.012, -10.406], [-7.703, 2.646, -10.365], [-1.527, 2.666, -10.401], [-13.839, -2.643, -10.398], [-10.749, 2.645, -10.377], [-6.141, -0.011, -10.374], [-4.623, 2.666, -10.386], [-9.223, -0.003, -10.355], [-1.536, 4.448, -9.803], [-12.304, 1.776, -9.792], [-10.766, -0.896, -9.783], [-3.073, 1.784, -9.789], [-7.685, -0.9, -9.771], [-6.154, 1.767, -9.769], [-4.609, -0.887, -9.727], [-13.835, -0.879, -9.737], [-9.227, 1.765, -9.696], [-12.305, 1.774, -7.892], [-1.538, 4.442, -7.898], [-10.768, -0.892, -7.885], [-3.074, 1.778, -7.891], [-6.15, 1.773, -7.877], [-7.687, -0.893, -7.876], [-4.607, 4.438, -7.856], [-13.838, -0.885, -7.863], [-9.227, 1.771, -7.834], [-1.54, 0.887, -7.25], [-13.842, 0.894, -7.248], [-10.774, 0.882, -7.239], [-12.301, -1.78, -7.244], [-4.609, 0.892, -7.241], [-3.067, 3.55, -7.244], [-9.228, -1.773, -7.235], [-6.151, 3.548, -7.238], [-7.683, 0.881, -7.232], [-1.539, 0.886, -5.354], [-12.302, -1.779, -5.351], [-13.842, 0.89, -5.353], [-9.228, -1.772, -5.345], [-10.77, 0.885, -5.347], [-6.152, 3.55, -5.346], [-7.687, 0.886, -5.343], [-3.072, 3.55, -5.351], [-4.612, 0.89, -5.349], [-13.841, -0.888, -4.727], [-10.767, -0.889, -4.72], [-12.306, 1.775, -4.722], [-7.689, -0.889, -4.719], [-9.229, 1.775, -4.724], [-4.612, 4.439, -4.725], [-6.15, 1.775, -4.72], [-1.537, 4.44, -4.723], [-3.074, 1.776, -4.723], [-13.841, -0.888, -2.836], [-10.765, -0.888, -2.836], [-12.303, 1.776, -2.836], [-7.69, -0.888, -2.836], [-9.227, 1.776, -2.836], [-4.614, 4.44, -2.836], [-6.152, 1.776, -2.836], [-1.538, 4.44, -2.836], [-3.076, 1.776, -2.836], [-12.303, 0.0, -2.205], [-9.227, 0.0, -2.205], [-10.765, 2.664, -2.205], [-6.152, 0.0, -2.205], [-7.69, 2.664, -2.205], [-3.076, 0.0, -2.205], [-4.614, 2.664, -2.205], [0.0, 0.0, -2.205], [-1.538, 2.664, -2.205], [-12.303, 0.0, -0.312], [-9.227, 0.0, -0.312], [-10.765, 2.664, -0.312], [-6.152, 0.0, -0.312], [-7.69, 2.664, -0.312], [-3.076, 0.0, -0.312], [-4.614, 2.664, -0.312], [0.0, 0.0, -0.312], [-1.538, 2.664, -0.312], [-13.841, -0.888, 0.312], [-10.765, -0.888, 0.312], [-12.303, 1.776, 0.312], [-7.69, -0.888, 0.312], [-9.227, 1.776, 0.312], [-4.614, 4.44, 0.312], [-6.152, 1.776, 0.312], [-1.538, 4.44, 0.312], [-3.076, 1.776, 0.312], [-13.841, -0.888, 2.199], [-10.765, -0.888, 2.199], [-12.303, 1.776, 2.199], [-7.69, -0.888, 2.199], [-9.227, 1.776, 2.199], [-4.614, 4.44, 2.199], [-6.152, 1.776, 2.199], [-1.538, 4.44, 2.199], [-3.076, 1.776, 2.199], [-1.538, 0.888, 2.83], [-12.303, -1.776, 2.83], [-13.841, 0.888, 2.83], [-9.227, -1.776, 2.83], [-10.765, 0.888, 2.83], [-6.152, 3.552, 2.83], [-7.69, 0.888, 2.83], [-3.076, 3.552, 2.83], [-4.614, 0.888, 2.83], [-1.541, 0.89, 4.723], [-12.305, -1.767, 4.724], [-13.845, 0.891, 4.72], [-9.228, -1.775, 4.728], [-10.767, 0.894, 4.726], [-6.155, 3.552, 4.724], [-7.695, 0.886, 4.728], [-3.08, 3.556, 4.723], [-4.616, 0.894, 4.725], [-13.849, -0.883, 5.348], [-10.765, -0.88, 5.347], [-12.31, 1.784, 5.341], [-7.69, -0.89, 5.354], [-9.228, 1.778, 5.357], [-4.619, 4.445, 5.346], [-6.158, 1.776, 5.348], [-1.541, 4.44, 5.348], [-3.074, 1.782, 5.351], [-12.318, 1.791, 7.223], [-4.625, 4.446, 7.23], [-1.545, 4.442, 7.235], [-10.764, -0.873, 7.238], [-3.075, 1.787, 7.239], [-6.166, 1.775, 7.235], [-0.012, 1.786, 7.236], [-7.69, -0.891, 7.251], [-9.232, 1.782, 7.259], [-10.788, 2.678, 7.848], [-3.081, 0.004, 7.855], [-4.628, 2.665, 7.849], [-12.316, 0.015, 7.846], [-0.018, 5.34, 7.868], [-9.216, -0.002, 7.881], [-6.159, 0.005, 7.876], [-1.538, 2.679, 7.9], [-7.683, 2.667, 7.897], [-10.812, 2.708, 9.723], [-3.083, 0.004, 9.735], [-4.634, 2.663, 9.718], [-12.323, 0.025, 9.72], [-0.037, 0.016, 9.765], [-9.198, 0.002, 9.806], [-6.163, 0.011, 9.785], [-1.533, 2.688, 9.833], [-7.679, 2.661, 9.828], [-9.248, 1.794, 10.297], [-3.098, 1.784, 10.353], [-4.603, 4.427, 10.354], [-12.38, 1.765, 10.415], [-10.793, -0.815, 10.396], [-13.817, -0.872, 10.433], [-1.565, 4.48, 10.495], [-6.123, 1.781, 10.506], [-7.671, -0.907, 10.542], [-10.688, 2.528, 11.985], [-5.985, -0.277, 12.412], [-3.514, 1.343, 12.549], [-13.194, -1.641, 12.593], [-3.845, 3.649, 12.678], [-10.504, -0.09, 12.67], [-1.721, 4.716, 12.915], [-5.974, 2.39, 12.93], [-12.987, 1.034, 12.908], [-8.415, 3.48, 13.188], [-9.726, 1.79, 13.618], [-1.408, 2.062, 14.073], [-8.033, 0.758, 14.125], [-12.166, -0.532, 14.085], [-5.88, 0.784, 14.329], [-4.064, -0.289, 14.607], [-10.818, 3.277, 14.652], [-0.527, 3.918, 14.497], [-3.923, 2.401, 15.17], [-8.79, -0.904, 15.177], [-10.517, 0.619, 15.294], [-2.476, 0.842, 15.479], [-6.525, -1.212, 15.256], [-13.411, -2.358, 15.316], [-6.222, 1.535, 16.288], [-13.113, 0.31, 15.892], [-8.777, 2.627, 16.308], [-1.84, 4.158, 16.131], [-11.829, 2.043, 16.437], [-5.046, 3.438, 16.621], [-11.122, -1.405, 17.242], [-4.104, 0.015, 17.276], [-8.461, -0.052, 17.156], [-1.448, 1.47, 17.144], [-7.768, 1.834, 17.97], [-1.071, 3.366, 18.066], [-10.738, 1.249, 18.078], [-3.729, 2.696, 18.102], [-13.406, 2.242, 18.067], [-6.5, 3.659, 18.166], [-13.167, -0.368, 18.765], [-6.146, 1.102, 19.086], [-10.441, -0.675, 19.07], [-3.798, 0.884, 19.142], [-8.911, 3.084, 19.341], [-2.011, 4.922, 19.27], [-8.659, 0.419, 19.876], [-1.7, 2.258, 19.999], [-6.788, -0.679, 20.061], [-0.06, 0.734, 20.044], [-4.591, -0.843, 20.078], [-11.593, -2.243, 20.025], [-4.155, 1.851, 21.008], [-11.299, 0.359, 20.692], [-6.823, 2.936, 21.412], [0.01, 4.144, 21.052], [-9.947, 1.999, 20.937], [-2.787, 3.776, 21.09]]}}], "notes_on_the_results": {"notes": ["the search could add or remove atoms at the chemical potentials given, as if from a reservoir, and the interface energy includes what that gained; had the two crystals been their only source, with pure elements left over, the same cells would give 1.85 J/m², or less if those elements reacted in turn"]}, "run_times": ["structure search with the learned potential PET-MAD, 2 runs (222 to 249 atoms): 1,566 to 1,568 s each on 16 vCPUs (AMD EPYC).", "r²SCAN relaxation in our DFT code, 2 runs (222 to 249 atoms): 232 to 717 s each on 16 vCPUs (AMD EPYC).", "r²SCAN single point in our DFT code (222 atoms): 1,668 s on 16 vCPUs (Intel Xeon).", "r²SCAN single point in our DFT code (249 atoms): 317 s on 16 vCPUs (AMD EPYC)."]}